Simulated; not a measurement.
{"formula": "LaRu4Sb12", "space_group": "Im-3", "property": "surface energy and work function", "of": {"face": "(1 1 0)", "terminations": ["half a plane of Sb, with Sb at 1.04 Å beneath it as cut", "half a plane of Sb, with Ru2Sb2 at 1.05 Å beneath it as cut"]}, "method": {"name": "r²SCAN on a slab", "program": "dft", "known_error": "In our r²SCAN tests, work functions were 0.2 eV too low on average and up to 0.7 (37 faces of 16 crystals), and five elements' mean surface energies within 21% of measurement; compounds' are untested."}, "notes": ["The surface stress is rough: in our test on one face of a metal, it went from 0.8 to 1.9 N/m with the mesh and the thickness.", "The cut leaves half of one plane on each side, and a face that ends in a whole plane can have very different values.", "The slab's two sides differ, so its energy and stress are their means, and any pair of numbers is in the order of the terminations.", "The slab is bare and stoichiometric. A learned potential (PET-OMat) chose its cut and starting positions, from which r²SCAN relaxed it, with its middle held. A reconstruction may have been missed, and no other thickness was tried.", "The values leave out spin–orbit coupling."], "values": {"mean_surface_energy_J_per_m2": 1.07, "work_function_eV": [4.58, 4.63], "mean_tensile_surface_stress_averaged_over_directions_N_per_m": 0.4, "outer_atoms_move_out_from_slab_middle_A": [{"Sb": -0.17}, {"Sb": -0.05}]}, "structure": {"cell": {"a": 9.337}, "sites": [["La", "2a", 0, 0, 0], ["Ru", "8c", 0.25, 0.25, 0.25], ["Sb", "24g", 0, 0.1582, 0.3413]], "relaxed_in": "r²SCAN", "starting_structure": "a calculated one from the Materials Project", "slab": {"atoms": 68, "thickness_A": 13.2, "surface_cell": {"a": 9.34, "b": 13.2, "gamma": 90.0}}}, "ground_state": {"method": "r²SCAN", "program": "dft", "energy_above_hull_meV_per_atom": 0, "magnetic_order": "none"}, "notes_on_the_results": {"notes": ["The cut breaks 6.5 Ru–Sb (2.63 Å), 4.9 Sb–Sb (2.95 to 2.96 Å) and 3.2 La–Sb (3.51 Å) bonds per nm², for the two new faces together.", "Another cut of this face gives 1.05 J/m², as the mean of its two sides.", "The remaining notes are on the crystal's structure and ground state.", "The ground state's Fermi level lies about 0.7 eV below a gap of about 0.4 eV, with 1 hole between them for every 17 atoms."]}, "run_times": {"this_property": ["The learned potential PET-OMat, first guess at the structure, which DFT may not use (17 atoms): 7 s on 4 vCPUs (Intel Xeon).", "The learned potential PET-OMat, screening and relaxations of candidate slabs, 3 runs (at most 112 atoms): from 96 s (1 face) to 3.5 min (8 faces) on 16 vCPUs (AMD EPYC), summing to 7.0 min.", "r²SCAN relaxation in a fixed cell, 5 runs (cell with vacuum): from 82 s (34 atoms, 25 k-points, 7 steps) to 2.7 min (51 atoms, 15 k-points, 6 steps) on 16 vCPUs, summing to 12 min.", "r²SCAN single point, 9 runs: from 52 s (17 atoms, 504 k-points) to 3.0 min (51 atoms, 35 k-points, cell with vacuum) on 16 vCPUs, summing to 17 min.", "Together these used 9.6 vCPU-hours.", "These runs were for 5 cuts of its faces together."]}}